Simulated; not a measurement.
{"material": "amorphous As₄₃Te₃₂Se₂₅", "nominal_atomic_percent": {"As": 43.0, "Se": 25.0, "Te": 32.0}, "how_its_cells_were_made": "A learned potential (a NEP) cooled 6 melts of about 99 atoms (starting temperature 1200 K) at 0.7 K/ps, under 0.3 GPa, and another, PET-MAD, annealed them. VASP, in r²SCAN+rVV10 without spin, then relaxed each glass's atoms and volume at 0 K. The melts were cooled under a load, which was chosen to bring six trial glasses near their measured densities. So fast a quench leaves more disorder than a real glass has, and the composition may really crystallise or unmix.", "cells": 6, "density": {"method": "The volume that VASP's r²SCAN+rVV10 gave after the learned potential's quench.", "known_error": "It was about 4% under the measured density in 32 chalcogenide glasses and films.", "g_per_cm3": 5.0}, "thermal_conductivity": {"method": "Calculated by the harmonic theory of Allen and Feldman, in r²SCAN+rVV10 without spin, by our plane-wave PAW DFT code. That relaxed each cell's atoms again at its volume, to 0.003 eV/Å, and found its force constants by perturbation theory, at 300 eV and Γ. They were interpolated to 4×4×4 wavevectors, with the long-ranged forces of the Born charges. Those forces are left out in cells 1, 2, 4 and 6, where the filled and empty levels at that k-point, which may be a defect's, lie within 0.5 eV, and the levels there are smeared by 0.05 eV. A mode's diffusivity sums its couplings to the others by the heat flux, and we gave that sum's delta function a Gaussian's standard deviation of 0.33 to 0.34 meV, which is four spacings of the lower half of the modes. The modes have Bose–Einstein statistics, and the structure is frozen at every temperature. Anharmonicity, the long free paths of sound waves, any electrons' heat and a film's interfaces are left out.", "known_error": "It usually reads low, and it failed its check on changes. For about 35 chalcogenide glasses and films at room temperature, it gave a median of about 0.75 of the measured value, and 0.6 to 1.15 for eight in ten. Most bulk selenides read about 0.7, as did Ge₂Sb₂Te₅, the best-measured film, while one laboratory's films and two Te-rich glasses mostly read high. It followed the changes among bulk Ge–Ga–Se glasses, but among like tellurides it did worse than assuming none. Other temperatures are unchecked, and many such glasses soften or crystallise below 600 K.", "numerical_tests": "In tests on about ten chalcogenide cells, another k-point moved the value at 300 K by up to 4%, and the recommended 500 eV by about 1% at most. Leaving out the Born charges' forces lowered it by 2 to 6%. VASP's force constants, with our own sum, gave 7% more in one cell. Twice the atoms moved GeSe₂'s by −1 ± 3%.", "cautions": ["Some of these results are doubtful; see the notes after them."], "at_300_k_w_per_m_k": 0.132, "its_standard_error_over_the_cells": 0.003, "by_cell_at_300_k_w_per_m_k": {"1": 0.123, "2": 0.137, "3": 0.132, "4": 0.132, "5": 0.128, "6": 0.139}, "thermal_diffusivity_at_300_k_mm2_per_s": 0.102, "by_temperature_w_per_m_k": {"100 K": 0.123, "150 K": 0.128, "200 K": 0.13, "250 K": 0.131, "300 K": 0.132, "400 K": 0.132, "500 K": 0.133, "600 K": 0.133}, "notes_on_the_results": {"cautions": ["In cell 6, some interpolated modes away from Γ are imaginary, and are left out."]}}, "minimum_thermal_conductivity": {"method": "Cahill and Pohl's formula, for comparison, with the speeds of sound from Voigt's averages of VASP's r²SCAN+rVV10 elastic constants. For those a learned potential proposed how the ions follow a strain.", "known_error": "It reads high. For about 35 chalcogenides, the value at 300 K was a median 1.3 times the measured one, and 1.1 to 2.1 for eight in ten. Such cells' Young's moduli average about 14% under the measured ones, so the speeds are probably a little low.", "longitudinal_and_transverse_speeds_km_per_s": [2.19, 1.16], "at_300_k_w_per_m_k": 0.25, "at_high_temperature_w_per_m_k": 0.26}, "thermodynamics": {"method": "Our harmonic sums over the same r²SCAN+rVV10 modes of our DFT code, at constant volume.", "known_error": "They weren't checked against measurements. They leave out anharmonicity, expansion, the glass transition and the configurational entropy.", "heat_capacity_j_per_g_k": {"100 K": 0.2, "150 K": 0.232, "200 K": 0.246, "250 K": 0.254, "300 K": 0.258, "400 K": 0.263, "500 K": 0.265, "600 K": 0.266}, "vibrational_entropy_at_300_k_j_per_k_and_mole_of_atoms": 44.7, "zero_point_energy_mev_per_atom": 23.1}, "vibrations": {"method": "Our sums over the same harmonic r²SCAN+rVV10 modes and Allen–Feldman diffusivities of our DFT code, with the cells pooled. A participation ratio is 1 where all atoms share a mode's energy equally.", "known_error": "They weren't checked against measurements. In four cells of various glasses, VASP's wavenumbers agreed within about 5 cm⁻¹ (root mean square). So small a cell describes the lowest band poorly, and overstates a localised mode's participation ratio.", "columns": ["per cent of the modes", "their mean diffusivity in mm²/s", "per cent of the conductivity at 300 K", "their mean participation ratio at Γ", "per cent of the infrared intensity at Γ, by the Born charges of cells 3 and 5"], "by_wavenumber_per_cm": {"0 to 20": [3.5, 0.403, 14.3, 0.37, 0.3], "20 to 40": [10.7, 0.254, 27.8, 0.46, 2.8], "40 to 60": [12.8, 0.183, 23.7, 0.44, 4.5], "60 to 80": [12.5, 0.128, 16.1, 0.42, 5.8], "80 to 100": [10.1, 0.079, 8.1, 0.37, 9.0], "100 to 120": [6.7, 0.052, 3.5, 0.26, 7.8], "120 to 140": [3.9, 0.018, 0.7, 0.12, 6.4], "140 to 160": [2.7, 0.01, 0.3, 0.06, 7.1], "160 to 180": [4.9, 0.017, 0.8, 0.09, 13.5], "180 to 200": [7.3, 0.019, 1.3, 0.11, 9.6], "200 to 220": [8.1, 0.02, 1.5, 0.14, 13.9], "220 to 240": [8.0, 0.016, 1.2, 0.12, 8.5], "240 to 260": [6.1, 0.011, 0.6, 0.09, 6.7], "260 to 280": [2.5, 0.007, 0.2, 0.06, 3.2], "280 to 300": [0.1, 0.001, 0.0, 0.02, 1.2]}}, "run_times": ["r²SCAN+rVV10 relaxation, perturbation theory and Allen–Feldman sums in our DFT code, 4 runs (97 to 99 atoms): 1,007 to 1,155 s each on 16 vCPUs (AMD EPYC).", "r²SCAN+rVV10 relaxation, perturbation theory with a field and Allen–Feldman sums in our DFT code, 2 runs (101 atoms): 1,135 to 1,371 s each on 16 vCPUs (AMD EPYC)."]}